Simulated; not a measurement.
{"material": "amorphous Ge₁₇Se₄₈Te₃₅", "nominal_atomic_percent": {"Ge": 17.0, "Se": 48.0, "Te": 35.0}, "how_its_cells_were_made": "A learned potential (a NEP) cooled 6 melts of about 100 atoms (starting temperature 1200 K) at 0.7 K/ps, under 0.3 GPa, and another, PET-MAD, annealed them. VASP, in r²SCAN+rVV10 without spin, then relaxed each glass's atoms and volume at 0 K. The melts were cooled under a load, which was chosen to bring six trial glasses near their measured densities. So fast a quench leaves more disorder than a real glass has, and the composition may really crystallise or unmix.", "cell": "Number 3 of 6. One cell's values scatter about the glass's.", "atoms_in_the_cell": {"Ge": 17, "Se": 48, "Te": 35}, "structure": {"method": "A learned potential's quench, last relaxed in r²SCAN+rVV10 by our DFT code.", "cubic_cell_side_angstrom": 14.999, "positions_angstrom": {"Ge": [[7.38, 10.47, 2.42], [0.22, 9.73, 2.9], [14.21, 14.5, 6.91], [3.43, 10.18, 8.39], [4.96, 0.26, 0.49], [7.14, 10.25, 8.52], [8.38, 12.21, 5.42], [1.29, 1.06, 14.82], [0.71, 12.82, 1.22], [6.68, 12.76, 14.8], [8.28, 13.5, 8.81], [6.43, 9.48, 13.96], [1.81, 8.28, 5.78], [2.67, 7.1, 3.17], [2.01, 13.65, 8.16], [10.94, 6.75, 8.15], [10.33, 14.28, 10.98]], "Se": [[5.51, 9.65, 1.17], [5.36, 8.92, 7.75], [1.91, 11.36, 2.62], [4.6, 12.96, 0.96], [3.2, 12.01, 6.89], [3.61, 8.95, 4.38], [6.6, 5.4, 12.89], [14.89, 9.58, 5.28], [0.79, 7.71, 1.79], [3.27, 5.14, 11.25], [13.35, 12.59, 1.55], [5.08, 8.0, 12.68], [8.39, 9.28, 10.27], [8.19, 0.23, 10.41], [3.19, 14.85, 9.88], [13.36, 10.24, 1.47], [5.55, 1.47, 2.48], [6.29, 12.3, 9.29], [8.58, 8.53, 13.82], [13.5, 2.12, 4.91], [8.53, 3.73, 10.14], [11.62, 4.22, 11.29], [14.96, 14.67, 13.37], [0.01, 3.05, 0.05], [8.56, 8.79, 3.59], [8.25, 14.3, 6.57], [1.43, 0.29, 6.5], [12.16, 0.57, 10.15], [12.9, 7.12, 9.48], [6.89, 0.01, 14.08], [6.52, 11.54, 12.82], [12.62, 1.29, 6.92], [10.22, 12.38, 3.91], [8.57, 12.04, 1.09], [3.49, 1.43, 13.98], [11.84, 2.24, 1.2], [11.11, 8.19, 6.2], [1.92, 8.33, 8.12], [10.32, 12.46, 9.45], [1.52, 14.94, 1.91], [13.92, 13.27, 4.89], [1.63, 6.0, 5.04], [4.44, 6.27, 1.86], [8.93, 10.5, 6.96], [10.69, 13.66, 13.25], [1.15, 2.98, 8.66], [6.38, 11.67, 4.23], [11.47, 4.5, 7.52]], "Te": [[9.64, 1.16, 0.56], [3.79, 3.57, 5.93], [13.23, 10.53, 11.97], [10.89, 5.52, 3.43], [14.39, 6.2, 12.68], [1.33, 8.9, 11.69], [2.87, 8.22, 13.93], [12.8, 6.98, 4.76], [4.44, 14.86, 4.23], [5.31, 1.3, 6.37], [12.95, 2.14, 11.95], [9.26, 3.24, 7.11], [1.12, 5.18, 9.93], [7.97, 6.29, 0.01], [12.11, 11.59, 5.44], [10.13, 7.64, 1.86], [10.77, 11.12, 13.04], [12.6, 0.6, 3.04], [13.22, 9.67, 9.34], [10.55, 4.9, 13.51], [3.83, 3.97, 0.93], [2.98, 11.01, 10.8], [14.63, 12.93, 8.95], [1.16, 1.24, 10.54], [7.14, 4.61, 3.63], [9.0, 2.62, 4.49], [1.55, 5.06, 14.42], [7.99, 3.26, 12.73], [1.21, 12.49, 13.7], [5.87, 5.35, 5.93], [5.04, 5.59, 9.44], [6.15, 3.08, 9.46], [8.68, 6.8, 9.59], [12.27, 7.2, 14.06], [7.64, 3.11, 0.72]]}}, "density": {"method": "The volume that VASP's r²SCAN+rVV10 gave after the learned potential's quench.", "known_error": "It was about 4% under the measured density in 32 chalcogenide glasses and films.", "g_per_cm3": 4.67}, "thermal_conductivity": {"method": "Calculated by the harmonic theory of Allen and Feldman, in r²SCAN+rVV10 without spin, by our plane-wave PAW DFT code. That relaxed the cell's atoms again at its volume, to 0.003 eV/Å, and found its force constants by perturbation theory, at 300 eV and Γ. They were interpolated to 4×4×4 wavevectors. The long-ranged forces of the Born charges are left out in this cell, where the filled and empty levels at that k-point, which may be a defect's, lie within 0.5 eV, and the levels there are smeared by 0.05 eV. A mode's diffusivity sums its couplings to the others by the heat flux, and we gave that sum's delta function a Gaussian's standard deviation of 0.32 meV, which is four spacings of the lower half of the modes. The modes have Bose–Einstein statistics, and the structure is frozen at every temperature. Anharmonicity, the long free paths of sound waves, any electrons' heat and a film's interfaces are left out.", "known_error": "It usually reads low, and it failed its check on changes. For about 35 chalcogenide glasses and films at room temperature, it gave a median of about 0.75 of the measured value, and 0.6 to 1.15 for eight in ten. Most bulk selenides read about 0.7, as did Ge₂Sb₂Te₅, the best-measured film, while one laboratory's films and two Te-rich glasses mostly read high. It followed the changes among bulk Ge–Ga–Se glasses, but among like tellurides it did worse than assuming none. Other temperatures are unchecked, and many such glasses soften or crystallise below 600 K.", "at_300_k_w_per_m_k": 0.127, "along_x_y_and_z_at_300_k_w_per_m_k": [0.117, 0.138, 0.125], "by_temperature_w_per_m_k": {"100 K": 0.119, "150 K": 0.123, "200 K": 0.125, "250 K": 0.126, "300 K": 0.127, "400 K": 0.127, "500 K": 0.127, "600 K": 0.127}}, "run_times": ["r²SCAN+rVV10 relaxation, perturbation theory and Allen–Feldman sums in our DFT code (100 atoms): 2,696 s on 16 vCPUs (AMD EPYC)."]}